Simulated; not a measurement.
{"material": "amorphous SiO₂/largely crystalline HfO₂ with an oxide layer of Y, at 10.9×10¹⁴ cations/cm²", "family": "thinner and thicker dipole layers between amorphous silica and largely crystalline hafnia", "design": {"dopant": "Y", "codopant": null, "share": 50, "cations": 12}, "added_cations_1e14_per_cm2": {"Y": 10.88}, "method": "Learned potentials made this structure. NEP89 quenched the two films, and PET-MAD relaxed them, and then, with every mass set to 25 u, melted the middle of the stack at 5000 K, held it at 3200 K for 4.5 ps, cooled it to 1400 K in 9 ps and then to 100 K, and relaxed it. r²SCAN at 500 eV (PAW, Γ point, dipole correction) then relaxed it for up to 12 steps, towards 0.12 eV/Å. Atoms tagged 0 stayed where the potentials put them, and those tagged 2 moved as one body. The undoped stacks' and crystalline oxides' values were calculated beforehand in the DFT code, with the same PAW files. A threshold shift is the vacuum step of a blank, which is the same stack with a layer of HfO₂, less this stack's. The blank's layer has as many cations as this one. What HSE06 adds to the blank is taken from a blank with eight. No cell was tested for whether bonds still join the silica to the hafnia.", "check_against_measurements": "At this dose the method failed its check. With La, Al and Y, mean shifts from the blank were 0.37 V off, where predicting no shift gives 0.29, though the three came out in the measured order. From the stack with no layer, which wasn't the check's zero, they were 0.20 V off. The measured values were interpolated or scaled from other doses, and the other elements and quantities are unchecked at this one. Measured with Y alone, in other stacks: −0.14 V for 0.1 nm of its oxide, and −0.22 V for 0.7 nm (Zheng et al., IEEE Transactions on Electron Devices, 2022).", "limits": "There is no silicon channel, gate metal or fixed charge, and the layer was put at the interface by hand. The potentials have no explicit long-range electrostatics. PET-MAD's energies favour large dipoles more than r²SCAN's do, so it probably exaggerates differences between layers. The slab's free faces can set its gap. The melt's height is fixed by an assumed volume for each oxide, which the added thickness mostly repeats.", "note": "This is one small glass. Its step scatters from glass to glass by 0.6 to 1.2 V, depending on the layer, so only the mean of many is a prediction. A state's shares are as the DFT code divides it among the atoms, and another division would give other shares.", "zero_of_the_shifts": "The blank only adds HfO₂ to HfO₂, which should shift nothing, yet its vacuum step lies 0.41 ± 0.05 V from that of the stack with no layer, for an unknown cause. So the zero of these shifts is unsure by about that much, and those from the blank were mostly more negative than the measured ones.", "threshold_shift_of_all_cells_V": {"mean": -0.667, "standard_error": 0.079, "cells": 128, "mean_from_the_stack_with_no_layer": -0.257}, "r2SCAN": {"vacuum_step_hafnia_less_silica_eV": -0.222, "slab_gap_eV": 3.763, "highest_filled_state_shares": {"O": 0.95, "Si": 0.0, "Hf": 0.05, "Y": 0.0}, "lowest_empty_state_shares": {"O": 0.4, "Si": 0.0, "Hf": 0.58, "Y": 0.02}, "threshold_shift_V": -1.303, "largest_force_left_eV_per_angstrom": 0.084, "dopants": {"Y": {"effective_coordination_number": 5.37, "oxygen_bond_angstrom": 2.272, "share_of_its_oxygens_on_Si": 0.26, "share_of_its_oxygens_on_Hf": 0.61}}, "Si_O_Si_bridges": 44, "oxygens_on_one_Si": 8, "O_O_bonds": 0}, "structure_from_the_learned_potentials": {"cell_angstrom": [10.5, 10.5, 31.0], "elements": "O O Si Si O O O O O Si O O O Si Si Si O O Si O Si O O Si O Si O Si O O O O O O O Si Si O Si O Si Si Si O O O Si Si O Si O O O O Si O O Si O O O O O O Si O O O O O Si O Hf O O O O Hf Hf Hf O O O O O Hf O Hf O Hf O O O O Hf Hf O O Hf O O O Hf Hf Hf O O O O Hf O O Hf O O Hf Hf O O O O O O O O Hf O Hf O O O O Hf O O O Hf Hf O Hf O O Hf O O O O Y Y Y Y O O Y O O O Y O Y O O O Y O Y O O Y Y O O O Y", "tags": "010111000101001111101011001110110110000000100001010000011011101101010011221212221111212121112222121211121222112221121122122111121112122122211212111111111111111111111111111111", "positions_angstrom": [[4.548, 9.423, 6.485], [9.86, 3.51, 9.547], [1.286, 8.733, 9.095], [0.43, 2.373, 10.021], [2.556, 9.747, 12.934], [3.676, 0.208, 10.593], [8.358, 1.677, 8.656], [8.595, 7.397, 7.949], [8.01, 4.345, 7.761], [4.039, 6.651, 10.437], [7.079, 8.586, 5.996], [10.169, 1.194, 10.909], [4.397, 6.359, 8.872], [4.321, 5.8, 7.376], [5.751, 7.642, 12.604], [3.567, 9.466, 11.696], [5.44, 6.737, 11.265], [2.991, 5.798, 16.714], [0.634, 6.032, 13.762], [0.946, 1.65, 8.638], [9.368, 7.724, 9.33], [2.76, 8.645, 8.407], [5.957, 1.264, 9.887], [4.452, 2.801, 12.797], [8.089, 6.135, 5.77], [7.242, 4.876, 6.416], [8.862, 7.063, 10.735], [4.353, 1.568, 9.989], [5.154, 6.947, 13.895], [6.336, 0.711, 5.514], [3.264, 8.048, 10.85], [3.074, 5.41, 10.866], [6.229, 2.314, 7.553], [4.341, 2.72, 11.152], [5.717, 3.67, 13.398], [0.662, 1.818, 7.027], [0.393, 9.435, 6.42], [3.767, 2.085, 8.488], [6.037, 2.273, 5.956], [2.039, 2.406, 6.451], [8.977, 3.139, 8.225], [6.831, 1.205, 8.554], [10.058, 10.09, 10.74], [0.237, 0.528, 6.121], [6.647, 10.227, 7.933], [4.456, 2.57, 5.815], [3.451, 2.866, 7.07], [8.894, 7.796, 12.192], [1.895, 8.942, 5.978], [2.209, 4.372, 11.744], [9.952, 2.892, 6.942], [6.951, 3.549, 5.444], [3.434, 4.455, 7.352], [9.718, 8.455, 5.827], [8.378, 7.651, 6.362], [1.582, 3.115, 10.891], [10.426, 5.22, 14.942], [3.227, 8.516, 6.833], [9.063, 9.334, 9.705], [3.171, 3.909, 13.032], [9.595, 9.338, 12.139], [3.613, 6.975, 6.506], [7.834, 4.774, 14.741], [4.272, 1.449, 13.56], [6.135, 9.835, 6.435], [0.982, 5.132, 12.454], [0.512, 7.299, 9.271], [5.057, 9.128, 12.377], [0.296, 9.447, 8.033], [5.799, 5.492, 6.81], [6.58, 3.774, 14.825], [1.091, 9.613, 10.434], [1.346, 0.104, 24.026], [5.181, 8.858, 23.547], [3.961, 8.721, 20.824], [10.477, 0.107, 25.499], [6.64, 7.052, 21.876], [9.183, 1.853, 25.127], [1.345, 7.104, 24.025], [9.183, 8.852, 25.129], [6.764, 3.495, 21.892], [0.691, 3.369, 17.431], [1.598, 10.46, 21.848], [2.121, 10.461, 19.295], [5.226, 7.107, 25.505], [9.985, 7.002, 18.964], [8.038, 0.103, 25.555], [4.887, 6.841, 20.589], [2.458, 1.854, 23.743], [7.723, 5.342, 21.238], [4.07, 8.564, 16.423], [9.265, 3.897, 21.121], [10.478, 7.106, 25.5], [8.037, 3.604, 25.554], [3.93, 8.852, 25.13], [6.594, 7.104, 24.031], [0.314, 5.152, 19.47], [10.43, 5.359, 23.542], [5.346, 10.301, 20.588], [7.706, 1.854, 23.743], [8.22, 6.056, 19.309], [4.211, 1.498, 20.915], [9.615, 3.214, 18.861], [1.345, 3.604, 24.026], [8.617, 8.703, 21.65], [8.037, 7.103, 25.556], [5.226, 0.106, 25.504], [7.706, 5.355, 23.742], [9.322, 6.687, 21.518], [8.29, 1.94, 21.667], [7.708, 8.853, 23.743], [5.226, 3.606, 25.505], [3.93, 5.353, 25.131], [2.878, 2.916, 19.352], [5.462, 3.331, 18.581], [3.93, 1.852, 25.132], [5.912, 8.772, 17.316], [5.488, 0.02, 18.64], [10.431, 8.858, 23.543], [5.18, 5.358, 23.548], [1.466, 7.058, 21.778], [10.477, 3.605, 25.498], [2.785, 3.604, 25.554], [10.08, 8.754, 20.035], [7.251, 9.162, 20.334], [1.996, 1.664, 20.817], [9.166, 0.141, 21.571], [6.595, 0.103, 24.032], [8.042, 2.0, 19.697], [1.488, 3.543, 21.84], [9.487, 1.376, 17.449], [2.786, 0.103, 25.554], [0.504, 5.296, 21.522], [10.43, 1.858, 23.541], [2.459, 8.854, 23.739], [6.652, 0.551, 21.921], [9.182, 5.354, 25.128], [6.594, 3.604, 24.031], [5.179, 1.859, 23.547], [4.694, 3.474, 20.323], [9.864, 7.003, 13.224], [2.784, 7.103, 25.553], [1.868, 8.873, 20.52], [2.458, 5.354, 23.741], [7.394, 7.826, 12.793], [3.447, 1.439, 16.455], [9.998, 1.378, 14.69], [2.025, 7.806, 16.687], [9.504, 3.347, 15.667], [0.438, 10.075, 14.067], [5.414, 1.769, 17.072], [1.894, 6.857, 14.35], [5.363, 7.336, 18.801], [3.836, 10.283, 14.945], [5.956, 10.357, 15.887], [1.632, 9.919, 15.882], [8.42, 4.07, 17.506], [8.682, 6.962, 15.41], [10.17, 7.194, 17.055], [2.242, 4.778, 18.405], [9.211, 9.06, 14.885], [6.856, 7.095, 16.572], [3.579, 5.298, 20.295], [6.57, 5.327, 17.904], [7.889, 9.479, 17.537], [8.235, 0.267, 15.786], [7.167, 2.356, 15.425], [0.32, 1.794, 19.751], [1.542, 1.2, 17.478], [3.88, 5.538, 14.792], [1.646, 7.503, 18.925], [6.031, 5.159, 20.175], [5.453, 4.275, 15.917], [8.874, 0.026, 19.122]]}, "structure_after_r2SCAN": {"cell_angstrom": [10.5, 10.5, 31.0], "elements": "O O Si Si O O O O O Si O O O Si Si Si O O Si O Si O O Si O Si O Si O O O O O O O Si Si O Si O Si Si Si O O O Si Si O Si O O O O Si O O Si O O O O O O Si O O O O O Si O Hf O O O O Hf Hf Hf O O O O O Hf O Hf O Hf O O O O Hf Hf O O Hf O O O Hf Hf Hf O O O O Hf O O Hf O O Hf Hf O O O O O O O O Hf O Hf O O O O Hf O O O Hf Hf O Hf O O Hf O O O O Y Y Y Y O O Y O O O Y O Y O O O Y O Y O O Y Y O O O Y", "tags": "010111000101001111101011001110110110000000100001010000011011101101010011221212221111212121112222121211121222112221121122122111121112122122211212111111111111111111111111111111", "positions_angstrom": [[4.548, 9.423, 6.485], [9.851, 3.51, 9.541], [1.286, 8.733, 9.095], [0.408, 2.365, 10.023], [2.407, 9.672, 12.846], [3.614, 0.144, 10.51], [8.358, 1.677, 8.656], [8.595, 7.397, 7.949], [8.01, 4.345, 7.761], [3.98, 6.621, 10.417], [7.079, 8.586, 5.996], [10.125, 1.184, 10.892], [4.397, 6.359, 8.872], [4.321, 5.8, 7.376], [5.704, 7.69, 12.496], [3.449, 9.43, 11.63], [5.399, 6.769, 11.183], [2.64, 5.674, 16.789], [0.481, 5.928, 13.738], [0.946, 1.65, 8.638], [9.37, 7.719, 9.321], [2.76, 8.645, 8.407], [5.932, 1.246, 9.873], [4.302, 2.72, 12.791], [8.089, 6.135, 5.77], [7.242, 4.876, 6.416], [8.833, 7.029, 10.684], [4.318, 1.519, 9.973], [5.21, 6.968, 13.797], [6.336, 0.711, 5.514], [3.154, 7.994, 10.814], [3.047, 5.361, 10.826], [6.229, 2.314, 7.553], [4.234, 2.625, 11.144], [5.676, 3.468, 13.238], [0.662, 1.818, 7.027], [0.393, 9.435, 6.42], [3.767, 2.085, 8.488], [6.037, 2.273, 5.956], [2.039, 2.406, 6.451], [8.977, 3.139, 8.225], [6.831, 1.205, 8.554], [10.041, 10.084, 10.717], [0.237, 0.528, 6.121], [6.647, 10.227, 7.933], [4.456, 2.57, 5.815], [3.451, 2.866, 7.07], [8.841, 7.765, 12.135], [1.895, 8.942, 5.978], [2.173, 4.359, 11.744], [9.952, 2.892, 6.942], [6.951, 3.549, 5.444], [3.434, 4.455, 7.352], [9.718, 8.455, 5.827], [8.378, 7.651, 6.362], [1.544, 3.094, 10.898], [10.24, 5.032, 14.823], [3.227, 8.516, 6.833], [9.053, 9.329, 9.677], [3.096, 3.876, 13.015], [9.592, 9.275, 12.085], [3.613, 6.975, 6.506], [7.629, 4.632, 14.654], [4.064, 1.381, 13.576], [6.135, 9.835, 6.435], [0.934, 5.151, 12.39], [0.512, 7.299, 9.271], [4.942, 9.141, 12.306], [0.296, 9.447, 8.033], [5.799, 5.492, 6.81], [6.355, 3.649, 14.716], [1.077, 9.636, 10.409], [0.749, -0.187, 23.848], [4.584, 8.567, 23.368], [3.477, 8.428, 20.636], [9.88, -0.183, 25.32], [6.08, 6.782, 21.695], [8.586, 1.562, 24.948], [0.748, 6.813, 23.846], [8.586, 8.561, 24.95], [6.17, 3.201, 21.686], [0.29, 3.118, 17.317], [1.076, 10.202, 21.682], [1.647, 10.091, 19.103], [4.629, 6.816, 25.327], [9.532, 6.741, 18.818], [7.441, -0.188, 25.376], [4.401, 6.569, 20.381], [1.861, 1.563, 23.564], [7.205, 5.08, 21.095], [3.801, 8.127, 16.088], [8.719, 3.62, 20.981], [9.881, 6.816, 25.321], [7.44, 3.313, 25.375], [3.333, 8.561, 24.952], [5.997, 6.813, 23.853], [-0.19, 4.873, 19.337], [9.834, 5.069, 23.363], [4.859, 9.997, 20.382], [7.109, 1.563, 23.564], [7.756, 5.858, 19.193], [3.737, 1.193, 20.715], [9.169, 2.912, 18.729], [0.748, 3.313, 23.847], [8.087, 8.426, 21.502], [7.44, 6.812, 25.377], [4.629, -0.185, 25.325], [7.11, 5.064, 23.564], [8.78, 6.42, 21.414], [7.751, 1.642, 21.517], [7.111, 8.562, 23.564], [4.629, 3.315, 25.327], [3.333, 5.062, 24.953], [2.396, 2.608, 19.195], [5.011, 3.091, 18.412], [3.334, 1.562, 24.954], [5.603, 8.529, 17.168], [5.07, -0.255, 18.44], [9.834, 8.567, 23.364], [4.583, 5.068, 23.369], [0.921, 6.771, 21.626], [9.88, 3.314, 25.319], [2.188, 3.314, 25.375], [9.612, 8.465, 19.922], [6.777, 8.888, 20.125], [1.53, 1.439, 20.735], [8.644, -0.131, 21.4], [5.998, -0.188, 23.853], [7.571, 1.699, 19.541], [0.956, 3.26, 21.674], [9.033, 1.17, 17.337], [2.189, -0.188, 25.375], [-0.041, 5.021, 21.374], [9.834, 1.568, 23.362], [1.862, 8.563, 23.56], [6.12, 0.241, 21.746], [8.585, 5.063, 24.949], [5.997, 3.313, 23.853], [4.582, 1.568, 23.369], [4.264, 3.195, 20.164], [9.711, 6.897, 13.181], [2.188, 6.813, 25.374], [1.372, 8.596, 20.41], [1.861, 5.063, 23.562], [7.327, 7.926, 12.633], [3.184, 1.205, 16.377], [9.72, 1.213, 14.623], [1.639, 7.66, 16.7], [9.247, 3.186, 15.564], [0.219, 9.947, 14.061], [5.151, 1.548, 16.929], [1.663, 6.814, 14.394], [4.927, 7.109, 18.608], [3.574, 10.111, 14.831], [5.644, 10.118, 15.753], [1.396, 9.746, 15.852], [8.048, 3.866, 17.401], [8.357, 6.789, 15.273], [9.802, 6.975, 16.925], [1.778, 4.544, 18.316], [8.98, 8.906, 14.786], [6.49, 6.835, 16.416], [3.123, 4.988, 20.161], [6.192, 5.082, 17.772], [7.56, 9.203, 17.358], [7.926, 0.09, 15.641], [6.885, 2.215, 15.346], [-0.114, 1.498, 19.625], [1.296, 1.021, 17.426], [3.835, 5.946, 15.037], [1.18, 7.182, 18.857], [5.564, 4.904, 19.977], [5.198, 4.208, 15.743], [8.501, -0.24, 18.99]]}, "run_times": ["melt and quench of 2 cells with the learned potential PET-MAD, 64 runs (174 atoms): 2,222 to 5,512 s each on 4 vCPUs (AMD EPYC, Intel Xeon).", "r²SCAN relaxation, 128 runs (174 atoms): 111 to 937 s each on 16 vCPUs (AMD EPYC, Intel Xeon).", "HSE06 single point, 4 runs (174 atoms): 446 to 554 s each on 16 vCPUs (AMD EPYC)."]}